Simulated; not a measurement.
{"series": "Crystals in P6_3/mmc with 2 Bi and 2 X in the primitive cell (further candidates)", "what_changes": "the element X, and at times its site or the structure's type", "about": "These values are gathered from the members' own records, and the series may have further members that aren't given here. A pair of members is compared in the methods that have both. The methods disagree on it if two put it in opposite orders, each by more than any stated margin, and it's otherwise too close to tell if one is within that margin. Signs are counted likewise. A percentage is null where the mean size is within the margin. Agreement between methods doesn't show that they're right.", "quantities": [{"quantity": "the mean ρλ at 295 K, in 1e-16 Ω m²", "methods_and_checks": ["Plane-wave PAW DFT, on perfect crystals, each at its functional's own 0 K lattice."], "members": [{"member": "NiBi (space group P6_3/mmc)", "note": "In HSE06 the program warned of a possible lower state, with a gap or unpaired spins, though true metals can get that warning too. A search of the primitive cell found none.", "r²SCAN": 9.04, "PBEsol": 8.74, "RPBE": 9.13, "r²SCAN with spin–orbit coupling": 10.1, "LAK": 9.22, "TASK": 9.01, "HSE06": 9.52}, {"member": "PdBi (space group P6_3/mmc)", "note": "In HSE06 the program warned of a possible lower state, with a gap or unpaired spins, though true metals can get that warning too. A search of the primitive cell found none.", "r²SCAN": 10.5, "PBEsol": 9.81, "RPBE": 10.6, "r²SCAN with spin–orbit coupling": 12.5, "LAK": 10.5, "TASK": 10.5, "HSE06": 10.4}, {"member": "PtBi (space group P6_3/mmc)", "note": "In HSE06 the program warned of a possible lower state, with a gap or unpaired spins, though true metals can get that warning too. A search of the primitive cell found none.", "r²SCAN": 9.91, "PBEsol": 9.75, "RPBE": 10.2, "r²SCAN with spin–orbit coupling": 10.9, "LAK": 9.98, "TASK": 9.91, "HSE06": 9.86}], "agreement": {"margin": 0.05, "all methods": {"on_each_member's_sign": {"agree": 3, "disagree": 0}, "on_each_pair's_order": {"agree": 3, "disagree": 0}}, "PBEsol against r²SCAN": {"on_each_member's_sign": {"agree": 3, "disagree": 0}, "on_each_pair's_order": {"agree": 3, "disagree": 0}, "mean_difference": -0.383, "mean_absolute_difference_as_percent_of_the_mean_size": 3.9, "mean_absolute_difference_in_changes_between_members_as_percent_of_their_mean_size": 36.3}, "RPBE against r²SCAN": {"on_each_member's_sign": {"agree": 3, "disagree": 0}, "on_each_pair's_order": {"agree": 3, "disagree": 0}, "mean_difference": 0.16, "mean_absolute_difference_as_percent_of_the_mean_size": 1.6, "mean_absolute_difference_in_changes_between_members_as_percent_of_their_mean_size": 13.7}, "r²SCAN with spin–orbit coupling against r²SCAN": {"on_each_member's_sign": {"agree": 3, "disagree": 0}, "on_each_pair's_order": {"agree": 3, "disagree": 0}, "mean_difference": 1.35, "mean_absolute_difference_as_percent_of_the_mean_size": 13.8, "mean_absolute_difference_in_changes_between_members_as_percent_of_their_mean_size": 69.2}, "LAK against r²SCAN": {"on_each_member's_sign": {"agree": 3, "disagree": 0}, "on_each_pair's_order": {"agree": 3, "disagree": 0}, "mean_difference": 0.0833, "mean_absolute_difference_as_percent_of_the_mean_size": 0.8, "mean_absolute_difference_in_changes_between_members_as_percent_of_their_mean_size": 12.3}, "TASK against r²SCAN": {"on_each_member's_sign": {"agree": 3, "disagree": 0}, "on_each_pair's_order": {"agree": 3, "disagree": 0}, "mean_difference": -0.01, "mean_absolute_difference_as_percent_of_the_mean_size": 0.1, "mean_absolute_difference_in_changes_between_members_as_percent_of_their_mean_size": 2.1}, "HSE06 against r²SCAN": {"on_each_member's_sign": {"agree": 3, "disagree": 0}, "on_each_pair's_order": {"agree": 3, "disagree": 0}, "mean_difference": 0.11, "mean_absolute_difference_as_percent_of_the_mean_size": 2.1, "mean_absolute_difference_in_changes_between_members_as_percent_of_their_mean_size": 39.7}}}, {"quantity": "the bulk's mean phonon-limited resistivity at 295 K, in µΩ cm", "methods_and_checks": ["Plane-wave PAW DFT, on perfect crystals, each at its functional's own 0 K lattice. The linearised Boltzmann equation was solved with harmonic phonons and their couplings from density-functional perturbation theory. It leaves out thermal expansion, anharmonicity, defects, and scattering by other electrons or by spins. A mean resistivity is that of the mean conductivity. A mean free path is the Fermi surface's ρλ over the resistivity, unless it's weighted by the current. This method missed its lab check. At room temperature the main method differed from the measured phonon-limited resistivities of 10 compounds by a factor of 1.6 on average (7 too low). Studies of one compound can differ by 70%. It differed from 16 less certain values, most of which include defects' resistance, by a factor of 1.9 on average (15 too low)."], "members": [{"member": "NiBi (space group P6_3/mmc)", "r²SCAN": 10.1, "PBEsol": 9.38, "RPBE": 11.2, "r²SCAN with spin–orbit coupling": 13.6}, {"member": "PdBi (space group P6_3/mmc)", "r²SCAN": 11.2, "PBEsol": 11.1, "RPBE": 13.4, "r²SCAN with spin–orbit coupling": 14.4}, {"member": "PtBi (space group P6_3/mmc)", "r²SCAN": 11.4, "PBEsol": 10.8, "RPBE": 12.5, "r²SCAN with spin–orbit coupling": 15.5}], "agreement": {"margin": 0.05, "all methods": {"on_each_member's_sign": {"agree": 3, "disagree": 0}, "on_each_pair's_order": {"agree": 2, "disagree": 1}}, "PBEsol against r²SCAN": {"on_each_member's_sign": {"agree": 3, "disagree": 0}, "on_each_pair's_order": {"agree": 2, "disagree": 1}, "mean_difference": -0.473, "mean_absolute_difference_as_percent_of_the_mean_size": 4.3, "mean_absolute_difference_in_changes_between_members_as_percent_of_their_mean_size": 47.7}, "RPBE against r²SCAN": {"on_each_member's_sign": {"agree": 3, "disagree": 0}, "on_each_pair's_order": {"agree": 2, "disagree": 1}, "mean_difference": 1.47, "mean_absolute_difference_as_percent_of_the_mean_size": 13.5, "mean_absolute_difference_in_changes_between_members_as_percent_of_their_mean_size": 84.6}, "r²SCAN with spin–orbit coupling against r²SCAN": {"on_each_member's_sign": {"agree": 3, "disagree": 0}, "on_each_pair's_order": {"agree": 3, "disagree": 0}, "mean_difference": 3.6, "mean_absolute_difference_as_percent_of_the_mean_size": 33.0, "mean_absolute_difference_in_changes_between_members_as_percent_of_their_mean_size": 69.2}}}, {"quantity": "the mean resistivity of a 10 nm square line with diffuse walls at 295 K, in µΩ cm", "methods_and_checks": ["Plane-wave PAW DFT, on perfect crystals, each at its functional's own 0 K lattice. Each film or square line is a flawless single crystal at 295 K, with the bulk's bands, and with walls that are assumed to scatter every electron diffusely. Grain boundaries, liners, surface states and confinement are left out, so the narrowest widths only show that model's limit. It's solved in the relaxation-time approximation, in which each state takes the transport time of the nearest patch of the Fermi surface in the bulk's full Boltzmann solution for scattering by phonons. A mean is over 192 evenly spread orientations, as for long grains in series. This model passed its lab check on elemental metals' films. With diffuse faces the main method differed from 16 measured rises in resistivity of thin single-crystal films, of 6 elemental metals and nearly all from one laboratory, by 39% on average (12 too low), where our limit for passing is 50%, and gave about half of the one magnet's. It differed from 12 less certain values by a factor of 1.5 on average. An earlier study of this model missed a stricter limit on more films. Lines are unchecked. No compound has a firm check."], "members": [{"member": "NiBi (space group P6_3/mmc)", "r²SCAN": 19.5, "PBEsol": 18.6, "RPBE": 20.8, "r²SCAN with spin–orbit coupling": 24.2}, {"member": "PdBi (space group P6_3/mmc)", "r²SCAN": 21.5, "PBEsol": 21.0, "RPBE": 23.9, "r²SCAN with spin–orbit coupling": 26.9}, {"member": "PtBi (space group P6_3/mmc)", "r²SCAN": 21.5, "PBEsol": 20.8, "RPBE": 22.8, "r²SCAN with spin–orbit coupling": 26.5}], "agreement": {"margin": 0.2, "all methods": {"on_each_member's_sign": {"agree": 3, "disagree": 0}, "on_each_pair's_order": {"agree": 2, "disagree": 0, "too_close_to_tell": 1}}, "PBEsol against r²SCAN": {"on_each_member's_sign": {"agree": 3, "disagree": 0}, "on_each_pair's_order": {"agree": 2, "disagree": 0, "too_close_to_tell": 1}, "mean_difference": -0.7, "mean_absolute_difference_as_percent_of_the_mean_size": 3.4, "mean_absolute_difference_in_changes_between_members_as_percent_of_their_mean_size": 20.0}, "RPBE against r²SCAN": {"on_each_member's_sign": {"agree": 3, "disagree": 0}, "on_each_pair's_order": {"agree": 2, "disagree": 0, "too_close_to_tell": 1}, "mean_difference": 1.67, "mean_absolute_difference_as_percent_of_the_mean_size": 8.0, "mean_absolute_difference_in_changes_between_members_as_percent_of_their_mean_size": 55.0}, "r²SCAN with spin–orbit coupling against r²SCAN": {"on_each_member's_sign": {"agree": 3, "disagree": 0}, "on_each_pair's_order": {"agree": 2, "disagree": 0, "too_close_to_tell": 1}, "mean_difference": 5.03, "mean_absolute_difference_as_percent_of_the_mean_size": 24.2, "mean_absolute_difference_in_changes_between_members_as_percent_of_their_mean_size": 35.0}}}]}